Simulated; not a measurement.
{"solid": "Pt2Al3", "about": "A crystal that was tested as a rival to conductors in their atomic layer deposition. It may be unstable, or no solid at these temperatures. It was relaxed from a database's structure, with no shaking. No other forms were searched, so this needn't be the lowest or the usual one.", "method": "Plane-wave PAW DFT, with no Hubbard U or spin–orbit coupling. rev-vdW-DF2 made the structures, and the other functionals are single points on those. Each energy had a search for lower electronic states, and is extrapolated to no smearing. optB88-vdW is close kin to rev-vdW-DF2, so their agreement shows little, and RPBE has no dispersion, which leaves layered and molecular crystals strained or unbound. Every functional's thermal terms come from rev-vdW-DF2's harmonic phonons (by phonopy), at a fixed volume, with no electronic, magnetic or configurational entropy. Melting, sublimation and other changes of phase are ignored.", "lab_check": "Against 26 measured enthalpies of formation of silicides and aluminides, the mean absolute error was 0.032 eV an atom (5.9% of the mean size) in rev-vdW-DF2, 0.046 (8.6%) in r²SCAN+rVV10, 0.049 (9.1%) in optB88-vdW and 0.026 (4.8%) in RPBE. In rev-vdW-DF2, 226 differences between them of over 0.1 eV an atom (0.29 on average) were 15% off, and 100% had the right sign. So rev-vdW-DF2 met our pass mark (0.07 eV an atom and 15%, with differences under 50% off and 85% right in sign). Other solids weren't checked.", "formation_in_eV_an_atom": {"from": "solid Pt and solid Al", "static_energy": {"rev-vdW-DF2": -0.99, "r²SCAN+rVV10": -1.056, "optB88-vdW": -1.026, "RPBE": -0.98}, "agreement_on_that": "The methods agree on the sign, and range over 0.08 eV an atom, or 8% of their mean.", "enthalpy_at_298_K": {"rev-vdW-DF2": -0.988, "r²SCAN+rVV10": -1.053, "optB88-vdW": -1.024, "RPBE": -0.977}, "free_energy_at_200_°C": {"rev-vdW-DF2": -0.972, "r²SCAN+rVV10": -1.037, "optB88-vdW": -1.008, "RPBE": -0.961}, "free_energy_at_300_°C": {"rev-vdW-DF2": -0.968, "r²SCAN+rVV10": -1.034, "optB88-vdW": -1.004, "RPBE": -0.958}, "free_energy_at_400_°C": {"rev-vdW-DF2": -0.965, "r²SCAN+rVV10": -1.03, "optB88-vdW": -1.001, "RPBE": -0.954}}, "in_rev-vdW-DF2": {"space_group": "P-3m1 (164)", "volume_in_Å³_an_atom": 16.16, "shortest_distances_in_Å": {"Al–Al": 2.883, "Al–Pt": 2.505, "Pt–Pt": 3.004}, "structure": {"cell": {"a_Å": 4.224, "b_Å": 4.224, "c_Å": 5.227, "alpha": 90.0, "beta": 90.0, "gamma": 120.0}, "fractional_positions": "Al 0.0000 0.0000 0.0000; Al 0.3333 0.6667 0.6470; Al 0.6667 0.3333 0.3530; Pt 0.3333 0.6667 0.1678; Pt 0.6667 0.3333 0.8322"}, "phonons": {"atoms_in_the_supercell": 40, "highest_in_cm⁻¹_with_no_LO–TO_splitting": 386, "zero_point_energy_in_eV_an_atom": 0.037, "entropy_at_298_K_in_J/K_a_mole_of_formula_units": 152.1}}, "run_times": ["rev-vdW-DF2 relaxation of a crystal (5 atoms): 6 s on 16 vCPUs (AMD EPYC).", "rev-vdW-DF2 single point, with a search for lower electronic states (5 atoms): 12 s on 16 vCPUs (AMD EPYC).", "r²SCAN+rVV10 single point, with a search for lower electronic states (5 atoms): 14 s on 16 vCPUs (AMD EPYC).", "optB88-vdW single point, with a search for lower electronic states (5 atoms): 11 s on 16 vCPUs (AMD EPYC).", "RPBE single point, with a search for lower electronic states (5 atoms): 7 s on 16 vCPUs (AMD EPYC).", "rev-vdW-DF2 forces for phonopy's finite displacements, in the DFT code (40 atoms): 35 s on 16 vCPUs (AMD EPYC)."]}